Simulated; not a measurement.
{"formula": "Ni4Si", "space_group": "I4/m", "property": "optical response and colour of a metal", "method": {"name": "r²SCAN", "program": "dft", "known_error": "In our tests on 21 metals, its reflectance near 633 nm missed the measured one by 4 percentage points in the median, but by 19 to 28 in copper, TiN and AuAl₂, and in an earlier test by 38 in VN."}, "notes": ["The spectrum is that of independent particles, without local fields or spin–orbit coupling. The free electrons' damping isn't calculated, but taken as 0.1 eV. The transitions between bands are smeared by 0.1 eV, and their lifetimes, which would smooth peaks and dips, are left out.", "A reflectance is a flat surface's at normal incidence, and the colour is that of its mirror reflection in daylight. They and ε are means over polarisations. The film is free-standing and has that mean ε, and the sunlight is AM1.5G. The sphere is far smaller than the wavelength, and a value for a range is a mean over photon energy.", "The lowest plasmon is taken as the first energy at which ε₁ rises through zero with an ε₂ under 2, or under 5 if that zero is sharp. The strongest peak of energy loss can lie far higher. Over 8 eV ε₁ often grazes zero, so the plasmon can be many eV wide, and another zero could have counted. Its energy hasn't been tested against measurement."], "structure": {"cell": {"a": 5.425, "c": 3.543}, "sites": [["Ni", "8h", 0.1994, 0.3971, 0], ["Si", "2a", 0, 0, 0]], "relaxed_in": "r²SCAN", "starting_structure": "a calculated one from the Alexandria database"}, "values": {"unscreened_plasma_energy_of_free_electrons_eV": 4.56, "least_unscreened_plasma_energy_over_polarisations_eV": 4.23, "polarisation_of_plasmon_and_onset": "across c", "lowest_plasmon_eV": 19.31, "interband_onset_eV": null, "reflectance_percent": {"450 nm": 56, "550 nm": 60, "633 nm": 65, "650 nm": 66}, "permittivity_at_633_nm": {"ε1": -10, "ε2": 18}, "interband_ε2": {"0.5 eV": 79, "0.75 eV": 53, "1 eV": 42, "1.25 eV": 38, "1.5 eV": 28, "2 eV": 17, "3 eV": 8.9, "5 eV": 6.7}, "plasmonic_quality_−ε1/ε2_at_633_nm": 0.57, "colour_CIELAB": {"L*": 82, "a*": 2, "b*": 4, "C*": 5}, "sunlight_absorbed_by_an_opaque_piece_percent": 34, "daylight_through_a_10_nm_film_percent": 27, "width_of_hyperbolic_range_eV": 0.0, "absorption_of_a_small_sphere_in_water_um2_per_um3": {"400 to 700 nm": 21, "700 to 1350 nm": 4.1}, "mean_interband_ε2_from_800_to_2500_nm": 45}, "ground_state": {"method": "r²SCAN", "program": "dft", "energy_above_hull_meV_per_atom": 57, "magnetic_order": "none"}, "notes_on_the_results": {"notes": ["The free electrons' plasma energy is 4.56 eV (4.7 across c and 4.2 along c). The plasmon is given for light polarised across c, where the crystal conducts best. That polarisation's ε₁ first rises through zero at 4.20 eV, but with an ε₂ of 5.9 that is too damped to count as a plasmon. The lowest zero that is sharp, or has little loss, is the plasmon at 19.31 eV.", "Up to 8 eV, the mean ε₂ of the transitions between bands has a local peak of 9.6 at 6.1 eV. For light polarised across c, the ε₂ of the transitions between bands is already over 1 at 0.3 eV, the lowest energy that is looked at, so no onset is given. A clear window, in which it stays under 1 just above the plasmon, is looked for only where the plasmon lies under 5 eV.", "Between 0.5 and 5 eV, a small sphere of it in water absorbs with its most prominent peak at 4.15 eV, where its cross-section for each volume is 56 μm² per μm³ and ε is −0.18 + 6.0i for the polarisation that absorbs most. The sphere's plasmon needs ε₁ near −3.5 and a small ε₂.", "From 6.79 eV to 7.12 eV, ε₁ is negative for one polarisation and positive for another, and that is the widest of several such stretches. But to count as hyperbolic it has to be larger in size than ε₂ in both, and no such range is 0.05 eV wide. Within that stretch it comes nearest at 7.00 eV, where ε is −0.57 + 6.7i across c and 0.58 + 6.8i along c.", "The remaining notes are on the crystal's structure and ground state.", "The crystal's relaxation began in space group C2/m with 5 atoms in the primitive cell, and ended within 0.03 Å of the higher symmetry of space group I4/m."]}, "run_times": {"this_property": ["r²SCAN single point with independent-particle optics (5 atoms, 1,215 k-points, 39 empty bands): 8.3 min on 4 vCPUs (AMD EPYC)."]}}